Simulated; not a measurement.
{"property": "adsorption energy", "adsorbate": "BF3", "adsorbate_name": "boron trifluoride", "adsorbate_formula": "BF3", "surface": "bare bixbyite Y₂O₃(111)", "series": ["Adsorption of the compounds MF3 on bare bixbyite Y₂O₃(111), changing the central atom M", "Adsorption of BF3 on bare oxides, changing the oxide", "Adsorption of BF3 on bixbyite Y₂O₃(111), changing how the surface is ended"], "definition": "The energy of the slab with one adsorbate, less those of the relaxed clean slab and the free adsorbate, so that a negative one means binding. It has no zero-point, thermal or spin–orbit term.", "method": "Plane-wave PAW DFT, with a dipole correction and Gaussian smearing of 0.01 eV, extrapolated to none. r²SCAN+rVV10 relaxed the slabs at a cutoff of 570 eV with the Γ point. rev-vdW-DF2, RPBE-D3, HSE06-D3 and ωB97M-V are self-consistent single points on those structures, at 510 eV (570 for ωB97M-V). D3 is the dftd3 library's, with zero damping for RPBE and Becke–Johnson damping for HSE06. The free adsorbate is in a box, at Γ. The DFT code's cutoffs are the middle of a smooth edge, and its single points have its search for lower electronic states. The slab's runs have no spin, and that with the adsorbate was tested for a magnetic state.", "slab": "The slab was cut from the bulk crystal, with 3 trilayers, of which the lowest is held. Its back is bare and relaxed. Its cell has 72 O and 48 Y, and one adsorbate on one side, which is 0.52 per nm².", "search": "The learned potential PET-MAD with D3 and another learned potential proposed poses from 208 starts and 48 further moves. DFT took a few steps in 10 trials, and went on to relax 4. The search was for the whole molecule, and didn't look for its reactions, whose products may lie much lower. Starts were put in contact, so a barrier may lie between the gas and a structure here.", "known_errors": "Against 25 measured energies of small molecules on bare MgO, TiO₂ and ZnO, r²SCAN+rVV10 passed our check. It missed them by 0.12 eV on average (20% of their mean), always binding too strongly, and changes between like cases by 0.08 eV (23%). The other methods' errors in the energies were 9% in rev-vdW-DF2, 17% in RPBE-D3, 24% in HSE06-D3 and 19% in ωB97M-V. None of those adsorbates had B or F, so this case counts as unchecked. In 76 adsorptions of molecules on silicon and, less often, its oxide and nitride, mostly weak ones, the mean differences from our values corrected to CCSD(T) were 8% (0.05 eV) for r²SCAN+rVV10, 10% for rev-vdW-DF2, 12% for ωB97M-V, 15% for RPBE-D3 and 17% for HSE06-D3. In 70 random cases, two searches that were at least as thorough as this one differed by over 0.05 eV in five (by up to 1.2 eV, or about 50%), and in a sixth only one of them found a minimum with the molecule whole. So a lower structure is missed in a few per cent or more. In 25 cases, 1.3 to 2 times the area moved the energy by 0.02 eV on average (1%), and 0.19 at most. In 27 cases on nine crystalline faces, a slab half as thick again moved it by 0.01 eV on average (1%) and 0.08 at most, but on rutile TiO₂(110) the thickness moved it by up to 0.3 eV (12%).", "adsorption_energy_eV": {"r²SCAN+rVV10": -2.94, "rev-vdW-DF2": -2.62, "RPBE-D3": -2.35, "HSE06-D3": -2.93, "ωB97M-V": -2.97}, "agreement": "The 5 functionals agree on the sign. They span 0.62 eV, or 21% of r²SCAN+rVV10's value.", "log10_of_the_desorption_rate_per_s": {"about": "Only an estimate, which takes the binding energy for the barrier. Its prefactor of 1e16 per second is assumed, and could be off by two or three powers of ten. Each 0.1 eV of error in the energy is about another, and r²SCAN+rVV10 mostly binds too strongly, so the true rate is probably higher, and may lie outside the range. A reaction may come first.", "150 °C": {"r²SCAN+rVV10": -19, "range_over_the_functionals": [-19, -12]}, "300 °C": {"r²SCAN+rVV10": -10, "range_over_the_functionals": [-10, -5]}}, "in_r²SCAN+rVV10": {"geometry": {"about": "A bond here is a distance within 0.4 Å of the sum of two covalent radii, or 0.3 Å with H.", "binding": "2 of its F are each bonded to 1 Y of the surface; its B is bonded to 1 O of the surface.", "bonds_to_the_surface": {"adsorbate F (which had bonds to 1 B) to surface Y (which had bonds to 5 O)": {"ang": [2.36, 2.37], "bond_index_ICOBI": [0.24, 0.23]}, "adsorbate B (which had bonds to 3 F) to surface O (which had bonds to 3 Y)": {"ang": [1.43], "bond_index_ICOBI": [0.9]}}, "height_of_its_lowest_B_over_the_outermost_O_ang": 1.06, "its_most_changed_bonds_free_and_adsorbed_ang": {"B–F": [[1.311, 1.482], [1.311, 1.467], [1.311, 1.353]]}, "angles_free_and_adsorbed_deg": {"at its bonded B": [[120.0, 120.0, 120.0], [104.7, 109.1, 110.2]]}, "largest_move_in_the_slab_but_for_H_ang": {"O": 0.2}, "shortest_distance_to_its_periodic_images_ang": 12.64}, "parts_of_the_energy_eV": {"straining_the_slab": 0.53, "straining_the_adsorbate": 2.55, "joining_the_two_in_those_shapes": -6.02}, "rVV10's_term_within_the_whole_eV": -0.19, "bader_charges_e": {"net_on_the_adsorbate's_atoms": -0.08, "at_its_closest_bonds_before_and_after": {"adsorbate F (which had bonds to 1 B)": [-0.84, -0.86], "surface Y (which had bonds to 5 O)": [2.17, 2.21], "adsorbate B (which had bonds to 3 F)": [2.51, 2.5], "surface O (which had bonds to 3 Y)": [-1.46, -1.59]}}, "dipole_of_the_free_adsorbate_debye": 0.0, "shift_of_the_vacuum_level_on_adsorption_eV": 0.56, "vibrations": {"about": "Harmonic and unscaled. The slab is fixed but for atoms bonded to the adsorbate (unless 6.5 or more times as heavy as their partner), so some modes are partly the slab's. The zero-point change is with all of it fixed. The adsorbed list has only modes with over 12% of their kinetic energy on the adsorbate. Modes against the surface are rough, and those under 100 cm⁻¹ aren't listed.", "free_per_cm": [1465, 1461, 886, 684, 477, 476], "adsorbed_per_cm": [1237, 993, 855, 750, 586, 545, 519, 409, 380, 294, 270, 249, 209, 156, 107], "change_of_zero_point_energy_on_adsorption_eV": 0.02}, "other_relaxed_structures": [{"binding": "Its B is bonded to 1 O of the surface; 3 of its F are each bonded to 1 Y of the surface.", "closest_bonds": ["adsorbate B (which had bonds to 3 F) to surface O (which had bonds to 3 Y), 1.42 Å", "adsorbate F (which had bonds to 1 B) to surface Y (which had bonds to 5 O), 2.41 Å"], "energy_from_the_same_zero_eV": -2.85}], "structure": {"about": "In Å, from the slab's nearest atom, with z along the outward normal.", "cell_ang": [[14.966, 0.0, 0.0], [-7.483, 12.961, 0.0], [0.0, 0.0, 25.0]], "adsorbate": ["B 0.43 -0.37 1.31", "F 1.82 0.06 1.46", "F -0.31 0.06 2.35", "F 0.49 -1.85 1.34"], "nearest_atoms_of_the_slab": ["O 0.00 0.00 0.00", "Y 0.14 -2.15 -0.98", "Y 2.02 0.92 -0.75", "O 2.27 -1.40 -1.18", "Y -2.04 0.68 -0.80", "O 1.82 3.06 -0.24", "O 0.02 -4.31 -1.16", "O -1.93 -1.59 -1.51", "O -1.66 2.74 -0.09", "O 4.00 1.57 -1.39"]}}, "orbital_levels_from_the_vacuum_eV": {"about": "A thin slab's edges differ from a thick crystal's, and may be those of either face. An empty level within 1.2 eV of the vacuum is left out.", "r²SCAN+rVV10": {"clean_slab_over_the_whole_zone": {"highest_filled": -5.7, "lowest_empty": -2.19}, "free_adsorbate": {"highest_filled": -10.54}, "with_the_adsorbate_on_the_mesh": {"highest_filled": -6.26, "lowest_empty": -2.7, "shares_of_those_on_the_adsorbate": [0.0, 0.01]}}, "HSE06": {"clean_slab_over_the_whole_zone": {"highest_filled": -6.37, "lowest_empty": -1.99}, "free_adsorbate": {"highest_filled": -11.84}, "with_the_adsorbate_on_the_mesh": {"highest_filled": -6.95, "lowest_empty": -2.51, "shares_of_those_on_the_adsorbate": [0.0, 0.01]}}}, "runs_below": "They are those on the slab with its adsorbate, and any that ran out of memory. The references' had like inputs, and are left out with their warnings. The first steps were stopped after six on purpose, which the DFT code can call a failure.", "run_times": ["relaxations with a learned potential, and not DFT (124 atoms): 18 s on one shared H100.", "search for poses with the learned potential PET-MAD-S 1.6.0 and D3 (124 atoms): 1,829 s on 16 vCPUs (AMD EPYC).", "r²SCAN+rVV10 first steps from several poses in the DFT code, 3 runs (124 atoms): 170 to 507 s each on 8 vCPUs (AMD EPYC).", "r²SCAN+rVV10 forces at displaced structures, for vibrations, in the DFT code (124 atoms): 3,674 s on 8 vCPUs (Intel Xeon).", "run in the DFT code that needed more memory, 3 runs: 163 to 1,043 s each on 8 vCPUs (AMD EPYC).", "r²SCAN+rVV10 single point, 2 runs (124 atoms): 174 to 285 s each on 16 vCPUs (AMD EPYC, Intel Xeon).", "rev-vdW-DF2 and RPBE single points (124 atoms): 66 s on 8 vCPUs (AMD EPYC).", "HSE06 single point (124 atoms): 621 s on 8 vCPUs (AMD EPYC).", "ωB97M-V single point (124 atoms): 1,332 s on 16 vCPUs (AMD EPYC)."]}